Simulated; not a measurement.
{"formula": "Ba2VCl6", "space_group": "P2_1/c", "property": "refractive index and optical absorption", "method": {"name": "r²SCAN+U+rVV10 by independent particles, moved to HSE06's gap, without excitons, local fields, phonons or spin–orbit coupling", "program": "dft", "known_error": "We have no test on magnets, and in our tests on 54 other crystals with direct gaps over 1.2 eV, it missed the refractive index measured below the gap by 3% on average."}, "notes": ["In a magnet one shift for all transitions is crude, and those within an ion's own shell, which colour many such crystals, are missing.", "The onsets share the error of HSE06's gap. In our tests on 44 magnetic insulators of 3d metals, HSE06 missed the measured gap, mostly an edge of absorption, by 0.7 eV on average, and was usually too wide.", "Coordinates of k are in the reciprocal axes of the conventional cell.", "The remaining notes are on the crystal's structure and ground state.", "In our tests on five chlorides and bromides, the gap in r²SCAN with a U was up to 1.5 eV too narrow.", "r²SCAN+U+rVV10 can choose the wrong magnetic order, or give one to a crystal that really has none."], "caution": "Some of these results are doubtful; see the notes after them.", "values": {"refractive_index_at_long_wavelengths": 1.78, "electronic_permittivity": 3.18, "refractive_index_at_589_nm": 1.81, "refractive_index_at_589_nm_by_polarisation": {"at 25° from a": 1.79, "along b": 1.82, "at 58° from c": 1.82}, "birefringence_at_long_wavelengths": 0.022, "birefringence_at_589_nm": 0.023, "abbe_number": 44, "onset_of_direct_absorption_at_1_per_μm_eV": 5.12, "onset_above_band_gap_eV": 0.73, "onset_of_direct_absorption_at_10_per_μm_eV": 6.81, "direct_absorption_at_589_nm_per_μm": 0, "efficiency_of_an_ideal_solar_cell_0.5_μm_thick_by_direct_absorption_percent": 0.0}, "structure": {"cell": {"a": 6.508, "b": 7.826, "c": 11.426, "beta": 122.95}, "sites": [["Ba", "4e", 0.2859, 0.1003, 0.7418], ["V", "2a", 0, 0, 0], ["Cl", "4e", 0.1706, 0.0179, 0.2534], ["Cl", "4e", 0.2066, 0.7132, 0.0455], ["Cl", "4e", 0.3614, 0.1656, 0.0417]], "relaxed_in": "r²SCAN+U+rVV10 (U = 1 eV on V)", "starting_structure": "a calculated one from the Alexandria database"}, "ground_state": {"method": "r²SCAN+U+rVV10", "program": "dft", "energy_above_hull_meV_per_atom": 3, "magnetic_order": "antiferromagnetic", "kind_of_order_is_decided_in_this_method": false}, "notes_on_the_results": {"notes": ["Every transition is moved up by 0.95 eV, which makes the least direct gap 4.41 eV, as in HSE06. That is also its band gap, to within 0.02 eV.", "The transition across r²SCAN+U+rVV10's least direct gap, at the zone-boundary point k = (0.5, 0.5, 0), is forbidden or nearly so: its Kane energy 2|p|²/m is under 0.01 eV. No transition at that point up to 3.0 eV higher has a mean Kane energy of 1 eV.", "Direct absorption that is under 1 per μm, but can still matter in a thick piece, begins at the least direct gap of 4.41 eV.", "Some polarisation reaches 1 per μm at 4.47 eV, but from 4.60 to 4.98 eV none does, and only at 5.15 eV do they all. The first polarisation lies along b and the last at 5° from c, 90° apart. In between, the strongest absorption falls back to 0.16 per μm, at 4.72 eV.", "Up to 11 eV, the mean ε₂, smoothed by 0.1 eV, has a peak of 5.8 at 8.9 eV.", "A weaker band lies below the main absorption, and the onset at 1 per μm may be either's.", "The remaining notes are on the crystal's structure and ground state.", "The magnetic order is undecided, since the lowest states are too close to rank with confidence.", "The gap depends on the order: in r²SCAN+U+rVV10 and on the same k-points, another state, with a net moment of 3.0 μB per formula unit, has a gap that is 0.12 eV narrower."]}, "run_times": {"this_property": ["HSE06 single point with band energies (18 atoms, 12 k-points, bands at 6 k-points, spin-polarised): 50 s on 16 vCPUs (Intel Xeon).", "r²SCAN+U+rVV10 single point with independent-particle optics (18 atoms, 80 k-points, 40-point k-mesh for the optics, 193 bands, k·p interpolation between the k-points, spin-polarised): 2.3 min on 16 vCPUs (Intel Xeon).", "r²SCAN+U+rVV10 single point with independent-particle optics (18 atoms, 80 k-points, 1 k-point for the optics, 68 empty bands, spin-polarised): 88 s on 16 vCPUs (Intel Xeon).", "Together these used 74 vCPU-minutes."]}}